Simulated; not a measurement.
{"formula": "EuCO3", "space_group": "Pnma", "property": "orbital make-up of the electronic states", "method": {"name": "r²SCAN, with Löwdin's projections of the states", "program": "our DFT code", "known_error": "In our tests on 61 crystals, our DFT code and VASP agreed within 0.05 eV on a centre and 1 point on a share nine times in ten, but another choice of orbitals often changes a share by 10 to 60% of itself, and typically moves a centre by 0.1 eV, or by 0.3 for an early metal's d and 0.7 for a metal's p."}, "notes": ["Our DFT code projects the states on free atoms' orbitals, made orthogonal by Löwdin's method, and our own script averages over energy, so counts and shares are approximate.", "A shell's centre is the mean energy of the middle 80% of its filled states, over all its element's atoms, and its marks are the means around their 10% and 90% points. Its count includes its share of the bonds, so a formally empty shell has one too.", "Energies are from the valence-band top, and states are counted down to −12 eV. A shell may have gaps between its marks, so its centre is a mean and needn't be a level. Weight in a distant band can pull a mark far out, and the centre too.", "The shares of the highest filled and the lowest empty state are means over any states that are degenerate with them. Those within 0.3 eV can differ, since a flatter band nearby can outweigh that state.", "The rest of the states lies in shells that aren't named, such as most elements' outer s, or in no orbital, as between the atoms. Most metals' empty p shells aren't projected on, so their neighbours' counts and shares take in part of that weight.", "The d shell of Eu is wide enough to take in part of the neighbours' states, so its weight in the filled states can be too high.", "These states are calculated without spin–orbit coupling, which would split Eu 4f.", "The remaining notes are on the crystal's structure and ground state.", "r²SCAN can make the volume of a compound of divalent Eu 5% too small.", "Going by its formulas, the lowest mixture of competing phases holds more trivalent Eu than the crystal does. r²SCAN binds that ion too weakly, and so puts the crystal too low against that mixture, by up to about 120 meV per atom.", "r²SCAN puts europium's filled 4f states too high, so the real gap may be much wider than r²SCAN's.", "r²SCAN can choose the wrong magnetic order, or give one to a crystal that really has none."], "caution": "Some of these results are doubtful; see the notes after them.", "structure": {"cell": {"a": 5.95, "b": 5.102, "c": 8.443}, "sites": [["Eu", "4c", 0.2448, 0.25, 0.0842], ["C", "4c", 0.0863, 0.25, 0.7426], ["O", "4c", 0.0955, 0.25, 0.5903], ["O", "8d", 0.0872, 0.0314, 0.8192]], "relaxed_in": "r²SCAN", "starting_structure": "a calculated one from the Materials Project"}, "values": {"filled_shells": {"Eu 5d": {"electrons_per_atom": 0.7, "centre_eV": -7.5, "lower_mark_eV": -10.7, "upper_mark_eV": -4.9}, "Eu 4f": {"electrons_per_atom": 7.0, "centre_eV": -0.15, "lower_mark_eV": -0.2, "upper_mark_eV": -0.1}, "C 2p": {"electrons_per_atom": 1.4, "centre_eV": -10.35, "lower_mark_eV": -11.0, "upper_mark_eV": -9.4}, "O 2p": {"electrons_per_atom": 4.3, "centre_eV": -7.16, "lower_mark_eV": -10.6, "upper_mark_eV": -5.2}}, "shares_within_0.3_eV_of_the_valence_band_top_percent": {"Eu 4f": 99, "O 2p": 1}, "shares_within_0.3_eV_of_the_conduction_band_bottom_percent": {"C 2p": 39, "Eu 5d": 32, "O 2p": 16, "Eu 4f": 9, "the rest": 4}, "shares_of_the_highest_filled_state_percent": {"Eu 4f": 96, "O 2p": 3}, "shares_of_the_lowest_empty_state_percent": {"C 2p": 36, "Eu 5d": 31, "Eu 4f": 17, "O 2p": 11, "the rest": 4}, "other_spins_edge_below_the_valence_band_top_eV": 4.59, "other_spins_edge_above_the_conduction_band_bottom_eV": 0.18, "top_and_bottom_have_opposite_spins": false}, "ground_state": {"method": "r²SCAN", "program": "our DFT code", "energy_above_hull_meV_per_atom": 0, "magnetic_order": "ferromagnetic"}, "notes_on_the_results": {"notes": ["What a shell has below the lowest energy that is counted, as in the 2s bands of N, O and F, is left out, so its count can be short. That limit may run through a band here, so the marks and centres of C 2p and O 2p may depend on it.", "The remaining notes are on the crystal's structure and ground state.", "Learned potentials relaxed some other structures of this formula and put them higher, and DFT didn't calculate them, so one may still be lower."]}, "run_times": {"this_property": ["Our DFT code, r²SCAN single point with density of states (20 atoms, 120 k-points, 770-point k-mesh for the density of states, spin-polarised): 60 s on 16 vCPUs (AMD EPYC)."]}}